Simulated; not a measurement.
{"formula": "Ag4InGa", "space_group": "Cmcm", "property": "Bader charges", "method": {"name": "r²SCAN, with Bader's analysis of the density", "program": "our DFT code", "known_error": "In our tests on over 100 crystals, our DFT code's and VASP's mean charges of an element differed by 0.01 e in the median, and by about 0.3 e at most, in perchlorates, where our DFT code's match a calculation with all the electrons."}, "notes": ["A Bader charge is not an oxidation state: in a salt it's usually smaller, and in an alloy it also counts how the atoms share the space.", "Our own script averages the atoms' charges, and gives any maximum of the density on a bond between two like atoms of a non-metal or metalloid to those atoms.", "Electrons between the atoms, as in an electride, count as an atom's unless the density has a maximum there."], "structure": {"cell": {"a": 8.641, "b": 11.045, "c": 4.545}, "sites": [["Ag", "8g", 0.1649, 0.1693, 0.25], ["Ag", "8g", 0.1706, 0.4267, 0.25], ["In", "4c", 0, 0.6765, 0.25], ["Ga", "4c", 0, 0.9362, 0.25]], "relaxed_in": "r²SCAN", "starting_structure": "a calculated one from the Alexandria database"}, "values": {"mean_charges_e": {"Ag": -0.11, "In": 0.39, "Ga": 0.07}, "mean_basin_volumes_Å3": {"Ag": 18.2, "In": 19.1, "Ga": 16.5}}, "ground_state": {"method": "r²SCAN", "program": "our DFT code", "energy_above_hull_meV_per_atom": 41, "magnetic_order": "none"}, "notes_on_the_results": {"notes": ["The remaining notes are on the crystal's structure and ground state.", "The crystal's relaxation began in space group C2/c with 12 atoms in the primitive cell, and ended within 0.03 Å of the higher symmetry of space group Cmcm."]}, "run_times": {"this_property": ["Our DFT code, r²SCAN single point with Bader charges (12 atoms, 432 k-points): 13 s on 16 vCPUs (AMD EPYC)."]}}